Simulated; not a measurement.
{"formula": "FeCo4Ni8", "space_group": "C2/m", "property": "Bader charges", "method": {"name": "r²SCAN, with Bader's analysis of the density", "program": "our DFT code", "known_error": "In our tests on over 100 crystals, our DFT code's and VASP's mean charges of an element differed by 0.01 e in the median, and by about 0.3 e at most, in perchlorates, where our DFT code's match a calculation with all the electrons."}, "notes": ["Sites are numbered by element in the order of the structure's list, and are given only where an element's atoms differ by 0.05 e or more.", "A Bader charge is not an oxidation state: in a salt it's usually smaller, and in an alloy it also counts how the atoms share the space.", "Our own script averages the atoms' charges, and gives any maximum of the density on a bond between two like atoms of a non-metal or metalloid to those atoms.", "Electrons between the atoms, as in an electride, count as an atom's unless the density has a maximum there.", "The remaining notes are on the crystal's structure and ground state.", "r²SCAN puts the magnetic metals Cr, Fe and Co too low in energy beside many of their compounds, so one that has been made can seem unstable, most of all where that element is among its competing phases.", "r²SCAN can give a metal moments that are too large, or that the real one lacks, and can choose the wrong order."], "structure": {"cell": {"a": 7.854, "b": 3.466, "c": 10.232, "beta": 94.63}, "sites": [["Fe", "2a", 0, 0, 0], ["Co", "4i", 0.1571, 0, 0.5377], ["Co", "4i", 0.3857, 0, 0.845], ["Ni", "4i", 0.0814, 0, 0.769], ["Ni", "4i", 0.2276, 0, 0.3086], ["Ni", "4i", 0.3061, 0, 0.078], ["Ni", "4i", 0.4635, 0, 0.6151]], "relaxed_in": "r²SCAN", "starting_structure": "a calculated one from the Alexandria database"}, "values": {"mean_charges_e": {"Fe": 0.43, "Co": 0.14, "Ni": -0.12}, "charges_of_unlike_sites_e": {"Ni1": -0.12, "Ni2": -0.08, "Ni3": -0.19, "Ni4": -0.1}, "mean_basin_volumes_Å3": {"Fe": 10.1, "Co": 10.5, "Ni": 10.8}}, "ground_state": {"method": "r²SCAN", "program": "our DFT code", "energy_above_hull_meV_per_atom": 35, "magnetic_order": "ferromagnetic"}, "run_times": {"this_property": ["Our DFT code, r²SCAN single point with Bader charges (13 atoms, 768 k-points, spin-polarised): 5.0 min on 16 vCPUs (Intel Xeon)."]}}